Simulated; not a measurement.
{"material": "amorphous Hf₅₁Al₃₀La₁₉ oxide", "family": "amorphous high-κ oxides", "design": {"base": "Hf", "second": "La", "second_percent": 19, "third": "Al", "third_percent": 30, "fourth": null, "fourth_percent": 0, "nitrogen": 0}, "nominal_atomic_percent": {"Al": 10.89, "Hf": 18.51, "La": 6.9, "O": 63.7}, "method": "One cell of this glass, which learned potentials quenched from the melt and DFT then relaxed. One cell's values scatter about the glass's. Springs kept the hot anions from pairing. So fast a quench leaves more disorder than a real glass has, and the composition may really crystallise or unmix. VASP then calculated the cells in r²SCAN+rVV10 at one k-point, without spin. A cell counts as relaxed if no force is over 0.15 eV/Å. A learned potential proposes how the ions follow a strain or a field, and directions in which it slides are pinned. That can leave one cell's modulus a fifth too high. The moduli are Voigt's averages, an upper bound. Neighbours are counted within 1.32 times the cation's usual distance to its three nearest anions, and their means are over the cations. The mean bond length averages each kind of bond's median. The formation energy is from the elements' crystals and molecules, whose runs had their own cutoff and k-meshes, with no correction. The electrons' responses are plain r²SCAN's. The spectrum is of independent electrons on a finer mesh, with the empty bands raised by HSE06's shift. Tauc's line is fitted where α is 30,000 to 200,000 per cm, and no gap is given where it ends well below the cells' lowest transitions. The index is at 633 nm, from ε∞ in a finite field, with that spectrum's dispersion.", "check_against_measurements": {"summary": "Against measurements on dense films and bulk glasses of oxides and oxynitrides, this method's mean error, and its root-mean-square error in a change, were: density 1% low and 5% (45 cases); Young's modulus 18% low and 21% (29 cases); index 1% high and 3% (34 cases); dielectric constant κ 3% low and 37% (76 cases); Tauc gap 13% low and 23% (31 cases, and 1 with no value). Over amorphous materials of all sorts, they were 1% high and 2% for 50 bond lengths, and 1% high and 13% for 53 coordination numbers. No formation energy or thermal conductivity was compared.", "properties": {"density": {"bar": "met", "least_change_taken_as_resolved": "12%"}, "Young's modulus": {"bar": "missed, with an error in a change of 21% (23% among films), against a bar of 11% and 64% for predicting no change", "least_change_taken_as_resolved": "26%"}, "refractive index": {"bar": "missed, with an error in a change of 4.1% among films, against a bar of 3.5% and 19% for predicting no change", "least_change_taken_as_resolved": "7%"}, "dielectric constant κ": {"bar": "missed, with an error in a change of 37% (45% among films), against a bar of 15% and 90% for predicting no change", "least_change_taken_as_resolved": "57%"}, "Tauc gap": {"bar": "missed, with an error in a change of 23%, against a bar of 9% and 39% for predicting no change", "least_change_taken_as_resolved": "26%"}, "mean bond length": {"bar": "missed, with an error in a change of 2.7% among films, against a bar of 2% and 22% for predicting no change", "least_change_taken_as_resolved": "4%"}, "mean coordination number": {"bar": "missed, with an error in a change of 13% (15% among films), against a bar of 10% and 69% for predicting no change", "least_change_taken_as_resolved": "17%"}}}, "atoms_in_the_cell": {"Al": 11, "Hf": 18, "La": 7, "O": 63}, "density_g_per_cm3": 7.217, "youngs_modulus_gpa": 131.19, "mean_coordination": 5.889, "mean_bond_length_angstrom": 2.137, "formation_energy_ev_per_atom": -3.631, "static_dielectric_constant": 18.196, "refractive_index": 1.974, "tauc_gap_ev": 5.772, "bulk_modulus_gpa": 122.895, "shear_modulus_gpa": 49.615, "electronic_dielectric_constant": 3.799, "hse06_gap_between_levels_at_gamma_ev": 5.699, "failures": [], "structure_from_the_learned_potential": {"cubic_cell_side_angstrom": 10.838, "positions_angstrom": {"Al": [[7.9, 0.448, 7.42], [4.384, 3.247, 6.465], [1.445, 6.195, 9.9], [9.757, 7.606, 10.497], [9.209, 0.31, 10.46], [5.918, 0.974, 0.389], [2.851, 0.144, 1.073], [3.548, 0.544, 5.382], [1.038, 9.828, 9.717], [1.346, 2.855, 1.184], [9.339, 3.327, 0.065]], "Hf": [[7.381, 8.536, 1.641], [4.361, 2.956, 2.379], [0.696, 7.411, 4.878], [6.729, 5.56, 0.606], [0.371, 10.635, 6.308], [3.834, 8.577, 3.53], [7.124, 3.402, 8.655], [2.723, 8.16, 7.41], [5.602, 8.886, 6.282], [7.454, 3.567, 5.428], [5.431, 5.655, 3.81], [1.93, 5.238, 6.775], [5.999, 0.301, 3.625], [8.622, 8.843, 5.253], [2.067, 5.58, 2.562], [3.829, 3.874, 9.748], [8.52, 2.213, 2.682], [6.893, 9.016, 9.119]], "La": [[0.625, 2.868, 4.761], [9.235, 6.211, 7.651], [4.272, 0.456, 8.648], [9.094, 5.857, 3.08], [0.565, 2.644, 8.61], [10.739, 9.971, 2.312], [3.982, 7.804, 0.106]], "O": [[6.366, 10.386, 7.514], [8.656, 8.587, 3.218], [1.189, 9.75, 7.909], [0.008, 0.418, 9.839], [5.075, 8.335, 8.329], [4.997, 3.754, 8.076], [2.458, 8.372, 4.984], [9.17, 3.568, 4.19], [0.251, 3.466, 10.824], [9.561, 6.981, 5.296], [2.126, 6.15, 0.65], [3.66, 9.878, 6.865], [8.686, 9.855, 0.78], [2.225, 4.868, 8.95], [2.697, 10.196, 10.32], [7.313, 5.366, 4.464], [1.424, 5.481, 4.765], [1.824, 0.635, 5.136], [0.908, 3.889, 2.561], [8.741, 6.966, 0.961], [6.96, 9.932, 4.943], [2.339, 7.636, 9.308], [8.994, 2.869, 9.243], [7.415, 8.028, 6.734], [7.627, 5.003, 9.786], [2.858, 2.19, 9.291], [4.308, 1.131, 1.137], [6.806, 1.152, 1.895], [5.876, 4.186, 2.138], [5.901, 2.336, 10.084], [6.656, 6.659, 2.386], [4.892, 5.418, 10.657], [9.144, 10.344, 6.561], [0.615, 7.05, 2.884], [9.123, 1.68, 0.753], [5.686, 9.399, 2.439], [0.224, 8.75, 0.032], [10.58, 6.257, 9.692], [9.974, 1.072, 3.334], [5.826, 10.277, 10.381], [8.133, 0.034, 9.125], [3.505, 6.469, 6.85], [0.933, 7.158, 6.928], [8.667, 8.055, 9.182], [4.415, 1.512, 6.537], [7.453, 2.092, 7.043], [7.2, 1.85, 4.236], [5.438, 3.97, 5.257], [3.847, 6.815, 2.57], [3.025, 3.492, 0.921], [4.548, 10.089, 4.696], [3.59, 4.445, 3.452], [2.764, 9.545, 2.112], [10.71, 1.64, 6.632], [8.501, 4.085, 1.446], [10.688, 9.345, 4.774], [7.687, 4.613, 7.119], [0.077, 4.455, 7.08], [4.33, 1.531, 3.84], [1.504, 1.149, 1.567], [5.197, 7.467, 4.781], [6.402, 7.687, 10.792], [2.646, 3.465, 6.28]]}}, "structure_relaxed_by_dft": {"cubic_cell_side_angstrom": 10.81, "positions_angstrom": {"Al": [[7.886, 0.432, 7.4], [4.376, 3.235, 6.438], [1.457, 6.167, 9.879], [9.739, 7.564, 10.46], [9.153, 0.4, 10.414], [5.895, 0.931, 0.404], [2.821, 0.165, 1.063], [3.53, 0.533, 5.377], [1.02, 9.818, 9.692], [1.265, 2.889, 1.158], [9.149, 3.445, 10.794]], "Hf": [[7.367, 8.535, 1.628], [4.326, 2.951, 2.36], [0.732, 7.419, 4.869], [6.754, 5.529, 0.661], [0.373, 10.613, 6.294], [3.851, 8.571, 3.502], [7.111, 3.309, 8.627], [2.76, 8.14, 7.396], [5.586, 8.876, 6.241], [7.452, 3.59, 5.437], [5.427, 5.642, 3.812], [1.936, 5.231, 6.76], [5.981, 0.338, 3.633], [8.606, 8.824, 5.229], [2.074, 5.578, 2.57], [3.822, 3.85, 9.716], [8.486, 2.245, 2.67], [6.879, 8.962, 9.071]], "La": [[0.619, 2.875, 4.77], [9.255, 6.209, 7.584], [4.268, 0.452, 8.632], [9.126, 5.848, 3.089], [0.533, 2.65, 8.609], [10.717, 9.934, 2.291], [3.986, 7.816, 0.104]], "O": [[6.343, 10.359, 7.484], [8.644, 8.558, 3.195], [1.194, 9.731, 7.895], [0.002, 0.433, 9.846], [5.01, 8.326, 8.296], [4.995, 3.717, 8.049], [2.486, 8.375, 4.985], [9.167, 3.564, 4.246], [0.137, 3.511, 10.791], [9.564, 6.977, 5.291], [2.143, 6.129, 0.65], [3.645, 9.878, 6.82], [8.649, 9.877, 0.778], [2.226, 4.847, 8.917], [2.683, 10.156, 10.294], [7.313, 5.382, 4.477], [1.441, 5.487, 4.74], [1.809, 0.639, 5.122], [0.876, 3.917, 2.554], [8.709, 6.942, 0.946], [6.956, 9.924, 4.915], [2.35, 7.594, 9.283], [8.961, 2.639, 9.158], [7.398, 8.024, 6.726], [7.859, 4.673, 10.003], [2.837, 2.172, 9.259], [4.284, 1.126, 1.128], [6.771, 1.147, 1.908], [5.848, 4.182, 2.125], [5.862, 2.268, 10.035], [6.651, 6.644, 2.386], [4.974, 5.348, 10.567], [9.127, 10.31, 6.543], [0.624, 7.071, 2.877], [8.972, 1.766, 0.716], [5.661, 9.372, 2.427], [0.215, 8.719, 0.016], [10.567, 6.229, 9.644], [9.935, 1.073, 3.289], [5.796, 10.203, 10.368], [8.107, 10.773, 9.09], [3.526, 6.439, 6.808], [0.952, 7.138, 6.918], [8.636, 7.983, 9.153], [4.422, 1.504, 6.509], [7.408, 2.067, 7.006], [7.142, 1.912, 4.227], [5.43, 3.985, 5.249], [3.856, 6.795, 2.558], [2.981, 3.492, 0.91], [4.55, 10.071, 4.68], [3.575, 4.425, 3.455], [2.749, 9.536, 2.105], [10.668, 1.634, 6.628], [8.49, 4.101, 1.577], [10.666, 9.329, 4.761], [7.641, 4.615, 7.184], [0.072, 4.441, 7.025], [4.286, 1.535, 3.827], [1.475, 1.179, 1.539], [5.204, 7.462, 4.752], [6.402, 7.642, 10.753], [2.642, 3.454, 6.249]]}}, "run_times": ["melt and quench on the learned potential PET-MAD-S 1.6 (with VASP's single points, to correct its pressure), 6 runs (99 to 102 atoms): 6,012 to 7,944 s each on 4 vCPUs (AMD EPYC).", "r²SCAN+rVV10 relaxation in VASP, 6 runs (99 to 102 atoms): 480 to 1,044 s each on 16 vCPUs (AMD EPYC).", "r²SCAN response to a field in VASP, 4 runs (99 to 102 atoms): 1,611 to 2,653 s each on 16 vCPUs (AMD EPYC, Intel Xeon).", "r²SCAN+rVV10 force constants in VASP, 4 runs (99 to 102 atoms): 883 to 1,594 s each on 16 vCPUs (AMD EPYC, Intel Xeon).", "r²SCAN+rVV10 elastic constants in VASP, 6 runs (99 to 102 atoms): 1,042 to 3,255 s each on 16 vCPUs (AMD EPYC, Intel Xeon).", "HSE06 levels in VASP, 4 runs (99 to 102 atoms): 264 to 452 s each on 16 vCPUs (AMD EPYC, Intel Xeon).", "r²SCAN optical spectrum in VASP, 4 runs (99 to 102 atoms): 811 to 1,057 s each on 16 vCPUs (AMD EPYC, Intel Xeon)."]}